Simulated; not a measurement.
{"material": "amorphous Ti₀.₆Hf₀.₄O₂ on monolayer WSe₂", "family": "amorphous insulators on monolayer channels", "design": {"channel": "WSe2", "host": "Ti", "guest": "Hf", "share": 0.4, "nitrogen": 0}, "what": "one periodic stack of amorphous Ti₀.₆Hf₀.₄O₂ and monolayer WSe₂, with two interfaces", "formula": "Hf16Ti24W12H8O84Se24", "method": "A stack is periodic, with one perfect trigonal prismatic sheet of 12 formula units between the two faces of a film of the insulator. The film was melted and quenched alone by the learned potential PET-MAD, with every mass set to 25 u, and four hydrogens on each face, which extra anions balance (two H₂O in an oxide). Restraints kept it within 21 Å, the anions apart, and each hydrogen on an anion near its face. That potential, with D3's dispersion, laid the sheet on the film and set the stack's height. Then r²SCAN+rVV10 relaxed its atoms for up to about eight steps at Γ, and r²SCAN at one other k-point lined up the sheet and the film's middle by the potentials at their atoms. The insulator's edges are medians over 6 cells of the glass alone, which PET-MAD quenched and r²SCAN relaxed. They are from PBE0 with 1/ε∞ of exact exchange, in one snapshot of PET-MAD's zero-point and 300 K vibrations. The sheet is cut from the 2H crystal, as r²SCAN+rVV10 relaxes that. Its edges are the free sheet's in HSE06, each moved as spin–orbit coupling moves r²SCAN's. The code is our DFT code, but for the crystal, the spin–orbit shifts and the glass's ε∞, which are VASP's.", "check_against_measurements": {"summary": "This method failed its check, against 20 barriers for holes by photoemission on MoS₂ and WS₂ of one or more layers. A change of insulator was 1.31 eV off (root mean square), where 0.5 was allowed and predicting no change gives 1.28. The values were 1.0 eV off, and the worst, one each of TiO₂ and ZnO, 2.5 eV. Three changes of channel on silica were 0.95 eV off, against 0.57. Six conduction edges by internal photoemission were from 0.4 eV too low to 1.4 eV too high. These figures are from before hydrogen was tethered to the anions in the melt. The channel's gap, which the barrier for electrons subtracts, is unchecked, as are the density, the permittivity and the bonds.", "properties": {}}, "caveats": ["The barriers rest on the dipoles of the film's faces, which the potential and the assumed amount of hydrogen set, and the standard errors leave that out. The potential feels no long-range field, and nothing keeps a film unpolarised. So a stack's barriers are for the film's middle, between faces whose own can differ by 2 eV. An insulator that is grown on a sheet may meet it quite differently, and its screening of the sheet's gap isn't included.", "A stack has a gap if r²SCAN gives it over 0.3 eV at its one k-point. The others are averaged in, and the mean is unsound if they are the majority.", "By our own rule, a cell is partly crystallised if its cations' strongest Bragg peak is over half a perfect crystal's. Glassy ones have 0.15 to 0.4 of it, and some lie between.", "The hybrid's gaps of these glasses can miss those of real films by about 2 eV either way. Silica's is 9.9 eV against a measured 8.9 (Afanas'ev and Stesmans, 2000).", "The quick quench leaves defects in some films, such as molecules of water, or silicon with under four anions."], "this_stack": {"electron_barrier_ev": -0.256, "hole_barrier_ev": 3.409, "r2scan_gap_at_one_k_point_ev": 1.065}, "mean_of_all_stacks": {"electron_barrier_ev": -0.011, "hole_barrier_ev": 3.162, "percent_with_a_gap": 100.0}, "partly_crystallised": false, "strongest_bragg_peak_of_the_cations": 0.255, "closest_pair_across_without_hydrogen": {"atoms": "Se–O", "angstrom": 2.76}, "hydrogens_on_no_anion": 0, "oxygens_with_two_or_more_hydrogens": 1, "quench_ps": 13.8, "structure_from_learned_potential": {"lattice_angstrom": [[11.424, 0.0, 0.0], [-5.712, 9.894, 0.0], [0.0, 0.0, 22.735]], "sites_fractional": [["W", 0.1861, 0.6839, 0.0772], ["Se", 0.8567, 0.3518, 0.0051], ["Se", 0.8518, 0.3503, 0.1505], ["W", 0.3502, 0.0161, 0.0775], ["Se", 0.0193, 0.6834, 0.0037], ["Se", 0.0193, 0.686, 0.1492], ["W", 0.1855, 0.1843, 0.0772], ["Se", 0.8518, 0.8504, 0.0034], ["Se", 0.8517, 0.8502, 0.1491], ["W", 0.3518, 0.5167, 0.0769], ["Se", 0.0193, 0.1848, 0.0041], ["Se", 0.0182, 0.1824, 0.1507], ["W", 0.5187, 0.8504, 0.0767], ["Se", 0.1853, 0.517, 0.0041], ["Se", 0.1874, 0.5187, 0.151], ["W", 0.5183, 0.3506, 0.0767], ["Se", 0.1855, 0.0179, 0.0039], ["Se", 0.1842, 0.0171, 0.1505], ["W", 0.6852, 0.6832, 0.0766], ["Se", 0.3517, 0.3502, 0.0033], ["Se", 0.3526, 0.3509, 0.1502], ["W", 0.8522, 0.0176, 0.0766], ["Se", 0.5188, 0.6835, 0.0035], ["Se", 0.5191, 0.6839, 0.1494], ["W", 0.6864, 0.1858, 0.0761], ["Se", 0.3523, 0.8503, 0.0045], ["Se", 0.3527, 0.8504, 0.1505], ["W", 0.8529, 0.517, 0.077], ["Se", 0.5163, 0.1819, 0.0045], ["Se", 0.5188, 0.184, 0.1498], ["W", 0.0191, 0.8515, 0.0763], ["Se", 0.6863, 0.5162, 0.0038], ["Se", 0.6854, 0.5171, 0.1498], ["W", 0.021, 0.3513, 0.0783], ["Se", 0.6857, 0.0182, 0.0033], ["Se", 0.6846, 0.0194, 0.148], ["O", 0.508, 0.0526, 0.8401], ["Hf", 0.6416, 0.8184, 0.329], ["Hf", 0.896, 0.7781, 0.7226], ["O", 0.2865, 0.9769, 0.3959], ["O", 0.3816, 0.6555, 0.539], ["Ti", 0.8651, 0.6513, 0.4464], ["O", 0.5009, 0.4662, 0.7545], ["O", 0.5818, 0.8696, 0.5093], ["O", 0.9963, 0.5558, 0.2743], ["O", 0.0213, 0.6988, 0.7341], ["Ti", 0.8956, 0.4775, 0.3408], ["O", 0.4691, 0.6719, 0.6457], ["O", 0.6235, 0.1231, 0.5501], ["O", 0.9688, 0.7035, 0.5205], ["O", 0.6465, 0.2866, 0.785], ["O", 0.3802, 0.4262, 0.5846], ["O", 0.379, 0.0894, 0.5937], ["O", 0.2642, 0.4235, 0.7032], ["Ti", 0.6728, 0.5015, 0.7851], ["O", 0.8598, 0.3117, 0.5345], ["O", 0.9007, 0.1664, 0.6294], ["O", 0.2912, 0.9699, 0.7648], ["Ti", 0.8125, 0.1448, 0.3677], ["O", 0.9292, 0.3386, 0.3775], ["Ti", 0.2621, 0.1204, 0.3497], ["O", 0.6558, 0.5735, 0.6349], ["Ti", 0.2733, 0.043, 0.4767], ["O", 0.5902, 0.3662, 0.4315], ["O", 0.8423, 0.0454, 0.5142], ["Hf", 0.1157, 0.858, 0.5767], ["O", 0.6302, 0.9858, 0.3535], ["Ti", 0.6747, 0.3974, 0.6388], ["Hf", 0.2479, 0.4341, 0.5187], ["O", 0.5812, 0.3389, 0.5597], ["O", 0.7658, 0.4908, 0.7171], ["O", 0.208, 0.8543, 0.8858], ["Hf", 0.4552, 0.4925, 0.6687], ["O", 0.8282, 0.517, 0.5929], ["O", 0.2811, 0.1957, 0.754], ["O", 0.4944, 0.0771, 0.6913], ["O", 0.1278, 0.5141, 0.4881], ["Ti", 0.5885, 0.0789, 0.7621], ["O", 0.8035, 0.8745, 0.6956], ["O", 0.1532, 0.2279, 0.8368], ["O", 0.1309, 0.6795, 0.5871], ["O", 0.2359, 0.8833, 0.5057], ["Hf", 0.1089, 0.2863, 0.6455], ["O", 0.4665, 0.1737, 0.3423], ["O", 0.3212, 0.2349, 0.5036], ["Hf", 0.3581, 0.3405, 0.8181], ["O", 0.376, 0.8156, 0.4171], ["O", 0.2915, 0.2832, 0.3376], ["Hf", 0.7906, 0.033, 0.6969], ["O", 0.7348, 0.2861, 0.6554], ["Hf", 0.3218, 0.1037, 0.6848], ["O", 0.1554, 0.0811, 0.421], ["O", 0.5496, 0.4115, 0.8537], ["Hf", 0.8553, 0.3689, 0.7345], ["O", 0.0203, 0.9331, 0.7746], ["O", 0.1137, 0.0095, 0.5322], ["O", 0.3067, 0.4967, 0.8221], ["O", 0.7091, 0.7876, 0.5706], ["O", 0.1964, 0.9054, 0.6616], ["Ti", 0.5044, 0.0336, 0.6108], ["O", 0.4673, 0.6612, 0.317], ["Ti", 0.1852, 0.7782, 0.3886], ["O", 0.4642, 0.1143, 0.47], ["O", 0.9043, 0.8969, 0.457], ["Ti", 0.1017, 0.4382, 0.4066], ["Ti", 0.9771, 0.927, 0.3733], ["O", 0.545, 0.4734, 0.3261], ["O", 0.2261, 0.1844, 0.6378], ["O", 0.6903, 0.1771, 0.422], ["Ti", 0.5578, 0.8029, 0.59], ["Hf", 0.3834, 0.4849, 0.357], ["Ti", 0.6062, 0.3715, 0.3539], ["O", 0.8305, 0.5311, 0.8456], ["O", 0.2319, 0.7042, 0.7936], ["O", 0.9304, 0.7823, 0.6253], ["Hf", 0.664, 0.2869, 0.4893], ["O", 0.0231, 0.7936, 0.4008], ["Ti", 0.7893, 0.6623, 0.5793], ["Ti", 0.097, 0.1143, 0.7758], ["O", 0.7333, 0.6564, 0.4925], ["Ti", 0.7962, 0.1418, 0.5642], ["O", 0.6598, 0.9834, 0.6235], ["Ti", 0.1965, 0.785, 0.7317], ["O", 0.8053, 0.56, 0.3728], ["O", 0.781, 0.1722, 0.7548], ["O", 0.3612, 0.1668, 0.8641], ["O", 0.483, 0.3157, 0.6624], ["O", 0.8193, 0.8223, 0.341], ["O", 0.1016, 0.2494, 0.5541], ["O", 0.1721, 0.4729, 0.5976], ["O", 0.7392, 0.3495, 0.3122], ["Ti", 0.3925, 0.2679, 0.5746], ["O", 0.1052, 0.0057, 0.3132], ["O", 0.2144, 0.791, 0.3115], ["Ti", 0.5726, 0.2528, 0.8605], ["O", 0.0238, 0.3957, 0.6941], ["Hf", 0.4958, 0.0416, 0.3941], ["O", 0.2372, 0.662, 0.6897], ["O", 0.3741, 0.5414, 0.4422], ["O", 0.6152, 0.7668, 0.424], ["Ti", 0.2696, 0.657, 0.6112], ["O", 0.7513, 0.6779, 0.7817], ["O", 0.1342, 0.3103, 0.4467], ["Hf", 0.1718, 0.5155, 0.7584], ["Ti", 0.4494, 0.7326, 0.4609], ["Hf", 0.9792, 0.5211, 0.5373], ["O", 0.9953, 0.4545, 0.7979], ["O", 0.9165, 0.0829, 0.3957], ["O", 0.8427, 0.4818, 0.4716], ["O", 0.2016, 0.4683, 0.3437], ["O", 0.0719, 0.5944, 0.3918], ["O", 0.6022, 0.94, 0.7428], ["O", 0.7031, 0.3088, 0.9068], ["Ti", 0.3242, 0.9983, 0.8425], ["Hf", 0.0407, 0.1159, 0.4842], ["O", 0.4077, 0.854, 0.6016], ["O", 0.6949, 0.8853, 0.2485], ["Ti", 0.738, 0.8391, 0.4883], ["O", 0.8525, 0.1545, 0.2877], ["O", 0.0079, 0.1503, 0.7199], ["H", 0.1545, 0.7094, 0.2888], ["H", 0.9478, 0.211, 0.2799], ["H", 0.7653, 0.9798, 0.2495], ["H", 0.9526, 0.5195, 0.237], ["H", 0.1877, 0.77, 0.8661], ["H", 0.9118, 0.5311, 0.8302], ["H", 0.795, 0.4555, 0.8748], ["H", 0.3763, 0.5874, 0.8319]]}, "structure_after_r2scan": {"lattice_angstrom": [[11.424, 0.0, 0.0], [-5.712, 9.894, 0.0], [0.0, 0.0, 22.735]], "sites_fractional": [["W", 0.2023, 0.7124, 0.0734], ["Se", 0.8733, 0.3818, 0.0008], ["Se", 0.8683, 0.3781, 0.1469], ["W", 0.3667, 0.0444, 0.0734], ["Se", 0.0343, 0.7115, 0.0003], ["Se", 0.0361, 0.7142, 0.1467], ["W", 0.202, 0.2119, 0.073], ["Se", 0.8685, 0.8792, 0.9994], ["Se", 0.8681, 0.8789, 0.1464], ["W", 0.3684, 0.5456, 0.0724], ["Se", 0.0356, 0.2132, 0.9998], ["Se", 0.0355, 0.2113, 0.1469], ["W", 0.5362, 0.8794, 0.073], ["Se", 0.2012, 0.5458, 0.9995], ["Se", 0.2039, 0.5467, 0.1471], ["W", 0.5349, 0.3798, 0.0725], ["Se", 0.2007, 0.045, 0.9994], ["Se", 0.2014, 0.0456, 0.147], ["W", 0.7019, 0.712, 0.0729], ["Se", 0.3676, 0.3785, 0.9987], ["Se", 0.3687, 0.3795, 0.1462], ["W", 0.8683, 0.0459, 0.0729], ["Se", 0.5358, 0.7127, 0.9991], ["Se", 0.5344, 0.7112, 0.1459], ["W", 0.7026, 0.2139, 0.0721], ["Se", 0.3694, 0.8787, 0.0002], ["Se", 0.3695, 0.8791, 0.147], ["W", 0.8686, 0.5459, 0.0738], ["Se", 0.5324, 0.2105, 0.0001], ["Se", 0.5351, 0.2129, 0.1459], ["W", 0.035, 0.8796, 0.073], ["Se", 0.7032, 0.5458, 0.9994], ["Se", 0.7008, 0.5454, 0.1468], ["W", 0.0372, 0.3798, 0.0741], ["Se", 0.7023, 0.0466, 0.9989], ["Se", 0.7016, 0.0483, 0.1452], ["O", 0.5074, 0.042, 0.8415], ["Hf", 0.6361, 0.8132, 0.328], ["Hf", 0.8907, 0.7687, 0.7232], ["O", 0.2825, 0.97, 0.3975], ["O", 0.3752, 0.6463, 0.5403], ["Ti", 0.8634, 0.6468, 0.447], ["O", 0.4954, 0.4519, 0.7559], ["O", 0.5759, 0.86, 0.512], ["O", 0.9923, 0.556, 0.2762], ["O", 0.0165, 0.6886, 0.7354], ["Ti", 0.8907, 0.471, 0.3411], ["O", 0.4637, 0.662, 0.6468], ["O", 0.62, 0.1152, 0.5505], ["O", 0.9646, 0.6968, 0.5216], ["O", 0.6359, 0.2735, 0.7841], ["O", 0.3748, 0.4171, 0.5866], ["O", 0.3708, 0.0787, 0.5937], ["O", 0.2603, 0.4146, 0.7042], ["Ti", 0.6671, 0.4911, 0.7869], ["O", 0.8578, 0.305, 0.5358], ["O", 0.8962, 0.1561, 0.6303], ["O", 0.2935, 0.9638, 0.7654], ["Ti", 0.808, 0.1384, 0.3678], ["O", 0.924, 0.3322, 0.3788], ["Ti", 0.2584, 0.1137, 0.3508], ["O", 0.6517, 0.5651, 0.636], ["Ti", 0.269, 0.0361, 0.4778], ["O", 0.5843, 0.3584, 0.4332], ["O", 0.8374, 0.0381, 0.5145], ["Hf", 0.1118, 0.8508, 0.5782], ["O", 0.6256, 0.9794, 0.3552], ["Ti", 0.6714, 0.3892, 0.6407], ["Hf", 0.2443, 0.4259, 0.5203], ["O", 0.5761, 0.3293, 0.5609], ["O", 0.7607, 0.4804, 0.7181], ["O", 0.1985, 0.8461, 0.8857], ["Hf", 0.4508, 0.4835, 0.6707], ["O", 0.8226, 0.5081, 0.5934], ["O", 0.2743, 0.187, 0.7548], ["O", 0.4911, 0.071, 0.6904], ["O", 0.1231, 0.5052, 0.4899], ["Ti", 0.5817, 0.0688, 0.7629], ["O", 0.799, 0.8662, 0.6965], ["O", 0.1505, 0.2159, 0.8394], ["O", 0.126, 0.6717, 0.5882], ["O", 0.23, 0.875, 0.5061], ["Hf", 0.104, 0.2774, 0.6469], ["O", 0.4625, 0.1673, 0.344], ["O", 0.3144, 0.2274, 0.5049], ["Hf", 0.3545, 0.3278, 0.8209], ["O", 0.3723, 0.8091, 0.4192], ["O", 0.2858, 0.2759, 0.3406], ["Hf", 0.7862, 0.0248, 0.6981], ["O", 0.7328, 0.2782, 0.6561], ["Hf", 0.3177, 0.0962, 0.6863], ["O", 0.1509, 0.0733, 0.4224], ["O", 0.5488, 0.3995, 0.8554], ["Hf", 0.8518, 0.3601, 0.7365], ["O", 0.0163, 0.9226, 0.7744], ["O", 0.1079, 0.0012, 0.5338], ["O", 0.3027, 0.4855, 0.8221], ["O", 0.7064, 0.781, 0.572], ["O", 0.1907, 0.8985, 0.6634], ["Ti", 0.4989, 0.0257, 0.6109], ["O", 0.462, 0.6548, 0.3189], ["Ti", 0.1797, 0.7716, 0.3902], ["O", 0.4595, 0.1075, 0.471], ["O", 0.9, 0.8903, 0.4577], ["Ti", 0.0956, 0.4305, 0.4086], ["Ti", 0.9703, 0.9229, 0.3733], ["O", 0.5411, 0.4675, 0.3282], ["O", 0.222, 0.1765, 0.6391], ["O", 0.6858, 0.1711, 0.4231], ["Ti", 0.5553, 0.7956, 0.5922], ["Hf", 0.3788, 0.4792, 0.3583], ["Ti", 0.6024, 0.3652, 0.3554], ["O", 0.829, 0.5247, 0.8446], ["O", 0.2284, 0.6961, 0.7946], ["O", 0.9263, 0.7736, 0.6261], ["Hf", 0.6605, 0.2807, 0.49], ["O", 0.0177, 0.7876, 0.4018], ["Ti", 0.7853, 0.6546, 0.5797], ["Ti", 0.091, 0.1043, 0.7781], ["O", 0.7298, 0.6503, 0.4936], ["Ti", 0.7927, 0.135, 0.5653], ["O", 0.6556, 0.9757, 0.6245], ["Ti", 0.1923, 0.7765, 0.7335], ["O", 0.8, 0.5517, 0.3749], ["O", 0.7749, 0.1628, 0.7557], ["O", 0.3568, 0.1551, 0.8629], ["O", 0.4783, 0.3066, 0.6629], ["O", 0.8129, 0.8155, 0.3415], ["O", 0.0965, 0.2414, 0.5555], ["O", 0.1675, 0.4644, 0.5992], ["O", 0.7346, 0.341, 0.3139], ["Ti", 0.3882, 0.2598, 0.5758], ["O", 0.1005, 0.9993, 0.3148], ["O", 0.2103, 0.7839, 0.3136], ["Ti", 0.5759, 0.2427, 0.8624], ["O", 0.0193, 0.3873, 0.6949], ["Hf", 0.4919, 0.035, 0.3948], ["O", 0.2318, 0.6539, 0.6905], ["O", 0.3724, 0.534, 0.4438], ["O", 0.6116, 0.7638, 0.4251], ["Ti", 0.2649, 0.6483, 0.6121], ["O", 0.7453, 0.6676, 0.7813], ["O", 0.1296, 0.3026, 0.4483], ["Hf", 0.1691, 0.5073, 0.7595], ["Ti", 0.4443, 0.7247, 0.4625], ["Hf", 0.9748, 0.5141, 0.5384], ["O", 0.9932, 0.445, 0.7987], ["O", 0.9141, 0.0771, 0.3952], ["O", 0.8376, 0.4745, 0.4733], ["O", 0.197, 0.4633, 0.3463], ["O", 0.0651, 0.5882, 0.3951], ["O", 0.5963, 0.9307, 0.742], ["O", 0.7196, 0.2986, 0.8994], ["Ti", 0.3228, 0.9881, 0.844], ["Hf", 0.0371, 0.1089, 0.4856], ["O", 0.4035, 0.8455, 0.6029], ["O", 0.6827, 0.8827, 0.2487], ["Ti", 0.7335, 0.8322, 0.4892], ["O", 0.8439, 0.1472, 0.2884], ["O", 0.0036, 0.1431, 0.722], ["H", 0.1475, 0.7042, 0.2899], ["H", 0.9367, 0.1941, 0.2749], ["H", 0.7474, 0.9791, 0.247], ["H", 0.9581, 0.5285, 0.2366], ["H", 0.1786, 0.7584, 0.8703], ["H", 0.9163, 0.541, 0.8293], ["H", 0.8014, 0.4465, 0.8725], ["H", 0.3546, 0.5677, 0.8444]]}, "definitions": "The barrier for holes is the channel's valence edge less the insulator's, and that for electrons is the insulator's conduction edge less the channel's. By our own rule, the glass's valence edge passes over one filled level for every 20 anions, which in oxides usually puts it 0.2 to 0.7 eV under the highest, and with nitrogen can put it further. Its conduction edge passes over up to as many empty levels that are spread over fewer than ten atoms.", "run_times": ["r²SCAN and HSE06 on the channel in our DFT code, 2 runs (3 to 12 atoms): 24 to 45 s each on 16 vCPUs (AMD EPYC, Intel Xeon).", "melt, quench and vibrations of the glass with PET-MAD, 6 runs (105 atoms): 894 to 1,101 s each on 4 vCPUs (Intel Xeon).", "r²SCAN relaxation of the glass in our DFT code, 6 runs (105 atoms): 194 to 494 s each on 16 vCPUs (AMD EPYC).", "levels of the glass in our DFT code, once with HSE06 and twice with dielectric-dependent PBE0, 6 runs (105 atoms): 345 to 821 s each on 16 vCPUs (AMD EPYC, Intel Xeon).", "melt and quench of the film with PET-MAD, 16 runs (132 atoms): 2,167 to 2,782 s each on 4 vCPUs (AMD EPYC).", "relaxation of the sheet on the film with PET-MAD and D3, 16 runs (168 atoms): 325 to 737 s each on 4 vCPUs (AMD EPYC, Intel Xeon).", "r²SCAN+rVV10 relaxation of the stack in our DFT code, 16 runs (168 atoms): 107 to 567 s each on 16 vCPUs (AMD EPYC, Intel Xeon)."]}